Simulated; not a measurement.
{"formula": "CrRh3Ir12", "space_group": "P4/mmm", "property": "magnetic ground state among collinear orders", "method": {"name": "r²SCAN", "program": "dft", "known_error": "On metals of V to Ni other than oxides and halides in our tests, it told rightly whether a magnet has a net moment or is an antiferromagnet in 82 of 96, made strong magnets' net moments 14% too large on average, and gave moments to 13 of 22 that have no magnetic order. Its competing phases and elements may have used any of our builds. Put on one zero, their energies agreed within 0.13 meV per atom in nine of ten, but about one magnetic run in fifty ended in another state."}, "notes": ["The moments are spins alone, and a site's is that within a sphere whose radius is about 0.4 of its atom's shortest bond.", "A label such as Rh2 counts that element's sites, in the structure's order.", "The values with spin–orbit coupling rest on a further run, with no atom moved and the spins started along c. All the others leave it out.", "r²SCAN puts the magnetic metals Cr, Fe and Co too low in energy beside many of their compounds, so one that has been made can seem unstable, most of all where that element is among its competing phases.", "Plain r²SCAN's moments in the antiferromagnetic metals that we tested were about right where the measured ones are large, but 1 to 2 μB too high where those are about 2 μB or less. Plain r²SCAN also gives moments, small or large, to many metals that have no magnetic order."], "caution": "Some of these results are doubtful; see the notes after them.", "structure": {"cell": {"a": 3.826, "c": 15.307}, "sites": [["Cr", "1a", 0, 0, 0], ["Rh", "1b", 0, 0, 0.5], ["Rh", "2g", 0, 0, 0.2515], ["Ir", "1c", 0.5, 0.5, 0], ["Ir", "1d", 0.5, 0.5, 0.5], ["Ir", "2h", 0.5, 0.5, 0.2484], ["Ir", "4i", 0, 0.5, 0.1228], ["Ir", "4i", 0, 0.5, 0.3745]], "relaxed_in": "r²SCAN", "starting_structure": "a calculated one from the Alexandria database"}, "values": {"magnetic_order": "antiferromagnetic", "kind_of_order_is_decided_in_this_method": true, "net_moment_μB_per_formula_unit": 0.0, "site_moments_μB": {"Cr": [2.24, -2.24], "Rh2": [0.09, -0.09], "Ir1": [0.21, -0.21], "Ir3": [0.09, -0.09], "Ir4": [0.21, -0.21], "Ir5": [0.04, -0.04]}, "with_spin_orbit": {"sizes_of_spin_moments_μB": {"Cr": 2.25, "Ir": {"from": 0.0, "to": 0.19}}}, "without_it_on_the_same_k_points": {"sizes_of_spin_moments_μB": {"Cr": 2.24, "Ir": {"from": 0.0, "to": 0.2}}}, "list_of_orders": [{"order": "parallel spins", "energy_meV_per_magnetic_atom": 0}, {"order": "the ground state's order (spins opposed in none of the Cr–Cr pairs at 3.83 Å and all at 15.31 Å)", "energy_meV_per_magnetic_atom": 1.5}, {"order": "spins opposed in all of the Cr–Cr pairs at 3.83 Å and none at 15.31 Å", "energy_meV_per_magnetic_atom": 59}, {"order": "spins opposed in all of the Cr–Cr pairs at 3.83 Å and all at 15.31 Å", "energy_meV_per_magnetic_atom": 67}]}, "ground_state": {"method": "r²SCAN", "program": "dft", "energy_above_hull_meV_per_atom": 16}, "notes_on_the_results": {"notes": ["By their coarse meshes of k-points, the list's energies can be several meV off.", "Spins are parallel out to 13.79 Å, and opposed in 1/3 of the Cr–Cr pairs at 15.30 Å and in half at 15.78 Å. The spins form alternating (001) layers, 15.3 Å apart.", "This is the lowest state found from eight collinear starts. The list's distances and energies, per Cr, are from rougher runs with fewer k-points, on the structure relaxed from parallel spins. With the full k-points, and relaxed only where that promised a gain, this state lies 4.6 meV per Cr below parallel spins. Relaxing this order promised next to no gain, so its structure is the one to which the parallel start relaxed. The list leaves out further states, from +69 up."]}}